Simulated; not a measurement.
{"material": "amorphous SiO₂/largely crystalline HfO₂ with an oxide layer of 50% Ba and 50% Tl, at 10.9×10¹⁴ cations/cm²", "family": "thinner and thicker dipole layers between amorphous silica and largely crystalline hafnia", "design": {"dopant": "Tl", "codopant": "Ba", "share": 50, "cations": 12}, "added_cations_1e14_per_cm2": {"Ba": 5.44, "Tl": 5.44}, "method": "Learned potentials made this structure. NEP89 quenched the two films, and PET-MAD relaxed them, and then, with every mass set to 25 u, melted the middle of the stack at 5000 K, held it at 3200 K for 4.5 ps, cooled it to 1400 K in 9 ps and then to 100 K, and relaxed it. r²SCAN at 500 eV (PAW, Γ point, dipole correction) then relaxed it for up to 12 steps, towards 0.12 eV/Å. Atoms tagged 0 stayed where the potentials put them, and those tagged 2 moved as one body. The undoped stacks' and crystalline oxides' values were calculated beforehand in the DFT code, with the same PAW files. A threshold shift is the vacuum step of a blank, which is the same stack with a layer of HfO₂, less this stack's. The blank's layer has as many cations as this one. What HSE06 adds to the blank is taken from a blank with eight. No cell was tested for whether bonds still join the silica to the hafnia.", "check_against_measurements": "At this dose the method failed its check. With La, Al and Y, mean shifts from the blank were 0.37 V off, where predicting no shift gives 0.29, though the three came out in the measured order. From the stack with no layer, which wasn't the check's zero, they were 0.20 V off. The measured values were interpolated or scaled from other doses, and the other elements and quantities are unchecked at this one. No measured shift was compared for Ba. No measured shift was compared for Tl.", "limits": "There is no silicon channel, gate metal or fixed charge, and the layer was put at the interface by hand. The potentials have no explicit long-range electrostatics. PET-MAD's energies favour large dipoles more than r²SCAN's do, so it probably exaggerates differences between layers. The slab's free faces can set its gap. The melt's height is fixed by an assumed volume for each oxide, which the added thickness mostly repeats.", "note": "This is one small glass. Its step scatters from glass to glass by 0.6 to 1.2 V, depending on the layer, so only the mean of many is a prediction. A state's shares are as the DFT code divides it among the atoms, and another division would give other shares.", "zero_of_the_shifts": "The blank only adds HfO₂ to HfO₂, which should shift nothing, yet its vacuum step lies 0.41 ± 0.05 V from that of the stack with no layer, for an unknown cause. So the zero of these shifts is unsure by about that much, and those from the blank were mostly more negative than the measured ones.", "threshold_shift_of_all_cells_V": {"mean": -1.543, "standard_error": 0.081, "cells": 124, "mean_from_the_stack_with_no_layer": -1.138}, "r2SCAN": {"vacuum_step_hafnia_less_silica_eV": 0.545, "slab_gap_eV": 2.995, "highest_filled_state_shares": {"Si": 0.0, "O": 0.69, "Hf": 0.04, "Tl": 0.25, "Ba": 0.02}, "lowest_empty_state_shares": {"Si": 0.04, "O": 0.39, "Hf": 0.0, "Tl": 0.53, "Ba": 0.03}, "threshold_shift_V": -1.591, "largest_force_left_eV_per_angstrom": 0.471, "dopants": {"Ba": {"effective_coordination_number": 4.94, "oxygen_bond_angstrom": 2.685, "share_of_its_oxygens_on_Si": 0.4, "share_of_its_oxygens_on_Hf": 0.68}, "Tl": {"effective_coordination_number": 3.9, "oxygen_bond_angstrom": 2.589, "share_of_its_oxygens_on_Si": 0.62, "share_of_its_oxygens_on_Hf": 0.38}}, "Si_O_Si_bridges": 43, "oxygens_on_one_Si": 10, "O_O_bonds": 0}, "structure_from_the_learned_potentials": {"cell_angstrom": [10.5, 10.5, 31.0], "elements": "Si O O Si Si Si Si O O Si Si O Si O O O O O O Si O O Si O O O O Si O Si O Si O O O O O O Si O O O Si O Si O Si Si O Si O Si Si O O Si O O O O O O O Si O Si O O O O O O O O O Hf Hf Hf O O O Hf O Hf O Hf O Hf Hf Hf O O O Hf O O Hf Hf O O Hf Hf O O O Hf O O Hf O O Hf O O O O O Hf Hf O O Hf O O Hf O O Hf Hf O O O O O O O O O O O Hf O O O O Tl Tl O Tl Ba Tl Tl O O O Ba Ba O O O Ba Ba Tl Ba O", "tags": "000110000011010101110110011001011111011101001111100011011110010010101010121212222212222122112112112121211122111211212122112212222111211211211122111111111111111111111", "positions_angstrom": [[0.76, 0.581, 6.002], [4.452, 4.374, 8.168], [8.65, 3.185, 6.891], [3.323, 3.342, 12.24], [9.561, 4.926, 10.644], [4.683, 7.5, 6.702], [5.706, 1.906, 6.095], [0.191, 9.733, 6.709], [2.17, 0.05, 5.35], [8.631, 1.666, 6.302], [6.923, 6.117, 10.78], [4.708, 8.011, 10.441], [9.533, 9.768, 7.852], [8.73, 2.838, 14.22], [4.379, 6.017, 6.089], [9.114, 3.838, 11.8], [1.183, 1.844, 6.928], [1.564, 10.394, 11.589], [8.578, 6.166, 10.911], [7.452, 1.738, 14.128], [5.341, 3.475, 5.83], [5.574, 10.237, 9.564], [6.164, 3.894, 12.487], [3.704, 10.429, 7.605], [3.813, 7.754, 8.058], [4.293, 9.886, 11.963], [0.547, 5.386, 11.0], [9.352, 4.511, 7.495], [2.787, 3.875, 6.192], [8.718, 4.258, 13.405], [4.206, 8.718, 5.711], [6.584, 2.436, 16.954], [10.319, 9.939, 9.342], [6.283, 4.015, 17.218], [6.389, 2.018, 15.357], [6.929, 9.499, 11.502], [7.197, 1.58, 5.552], [6.379, 6.941, 12.01], [3.593, 3.419, 9.235], [6.399, 4.528, 10.967], [8.646, 0.603, 7.545], [3.521, 3.968, 10.734], [1.56, 3.396, 7.139], [2.054, 3.38, 8.684], [3.378, 7.865, 9.561], [1.922, 3.679, 12.863], [1.425, 6.695, 11.346], [2.993, 0.19, 12.519], [2.368, 9.14, 9.554], [7.62, 7.162, 7.85], [9.89, 1.242, 5.309], [4.726, 0.668, 8.635], [5.457, 9.361, 10.962], [3.41, 1.725, 12.218], [8.622, 8.436, 7.847], [1.012, 9.417, 10.372], [6.88, 6.689, 9.238], [3.952, 1.838, 9.459], [4.623, 4.005, 12.999], [9.582, 4.357, 9.091], [0.354, 4.46, 6.86], [0.464, 8.042, 11.064], [4.675, 0.869, 5.375], [4.265, 4.461, 6.544], [7.97, 0.255, 13.992], [3.661, 10.243, 5.98], [2.541, 6.636, 10.158], [8.454, 5.859, 7.266], [2.021, 6.815, 12.814], [5.608, 1.663, 7.712], [6.65, 2.325, 12.709], [6.298, 7.531, 6.963], [4.987, 5.147, 22.085], [6.657, 1.626, 25.689], [7.783, 5.16, 21.99], [5.219, 1.625, 24.163], [6.063, 1.651, 20.022], [10.474, 5.12, 24.159], [6.331, 10.374, 23.876], [9.102, 5.119, 25.627], [3.805, 6.88, 23.683], [10.469, 1.624, 24.16], [7.463, 3.272, 20.29], [5.217, 8.626, 24.168], [3.803, 10.378, 23.68], [7.804, 10.373, 25.261], [9.064, 3.365, 23.675], [3.568, 6.894, 21.557], [7.807, 6.872, 25.261], [7.808, 3.37, 25.259], [10.265, 10.237, 20.059], [5.134, 10.256, 20.039], [3.846, 8.63, 25.641], [1.094, 5.165, 20.222], [6.493, 8.768, 18.221], [9.057, 6.875, 23.676], [3.635, 10.354, 21.49], [9.026, 10.326, 21.552], [1.405, 8.625, 25.688], [10.292, 5.186, 21.983], [2.554, 6.875, 25.265], [9.055, 3.483, 21.559], [6.34, 3.373, 23.868], [2.463, 3.726, 19.781], [9.837, 1.663, 22.046], [3.531, 3.35, 21.503], [1.091, 3.372, 23.868], [6.663, 5.121, 25.688], [1.103, 8.7, 20.248], [5.125, 1.648, 21.904], [2.162, 7.126, 16.21], [2.556, 3.372, 25.262], [4.985, 6.673, 19.985], [2.459, 8.616, 21.835], [1.084, 6.874, 23.875], [5.006, 8.51, 21.951], [1.082, 10.376, 23.874], [8.93, 6.87, 21.472], [2.552, 10.376, 25.265], [9.098, 8.625, 25.631], [1.025, 5.158, 18.053], [0.701, 7.084, 17.547], [3.847, 1.625, 25.637], [3.812, 3.371, 23.679], [6.339, 5.032, 20.623], [6.332, 6.876, 23.877], [1.411, 5.122, 25.688], [10.468, 8.625, 24.161], [5.223, 5.122, 24.164], [10.246, 8.56, 22.011], [10.177, 3.677, 19.946], [2.741, 10.271, 14.025], [9.054, 10.375, 23.674], [7.695, 0.565, 20.265], [2.576, 1.596, 21.509], [6.658, 8.624, 25.691], [2.598, 10.03, 19.769], [7.516, 6.552, 19.88], [1.405, 1.628, 25.689], [7.774, 8.605, 21.411], [6.224, 8.364, 20.153], [2.462, 5.164, 21.809], [3.851, 5.124, 25.633], [9.097, 1.619, 25.634], [9.592, 5.449, 13.943], [7.024, 7.025, 16.635], [0.682, 2.329, 11.0], [7.146, 4.738, 13.455], [1.25, 1.685, 19.098], [3.975, 9.838, 17.666], [4.438, 7.256, 13.518], [1.058, 8.809, 14.564], [5.582, 1.555, 17.958], [4.986, 3.53, 20.01], [10.273, 6.918, 19.903], [8.852, 10.128, 17.845], [8.947, 4.354, 17.829], [9.419, 7.02, 16.762], [8.107, 2.026, 17.334], [2.314, 6.909, 19.815], [1.36, 5.126, 14.726], [3.853, 4.947, 18.016], [7.858, 1.121, 10.674], [8.317, 8.254, 13.133], [0.874, 8.922, 18.17]]}, "structure_after_r2SCAN": {"cell_angstrom": [10.5, 10.5, 31.0], "elements": "Si O O Si Si Si Si O O Si Si O Si O O O O O O Si O O Si O O O O Si O Si O Si O O O O O O Si O O O Si O Si O Si Si O Si O Si Si O O Si O O O O O O O Si O Si O O O O O O O O O Hf Hf Hf O O O Hf O Hf O Hf O Hf Hf Hf O O O Hf O O Hf Hf O O Hf Hf O O O Hf O O Hf O O Hf O O O O O Hf Hf O O Hf O O Hf O O Hf Hf O O O O O O O O O O O Hf O O O O Tl Tl O Tl Ba Tl Tl O O O Ba Ba O O O Ba Ba Tl Ba O", "tags": "000110000011010101110110011001011111011101001111100011011110010010101010121212222212222122112112112121211122111211212122112212222111211211211122111111111111111111111", "positions_angstrom": [[0.76, 0.581, 6.002], [4.452, 4.374, 8.168], [8.65, 3.185, 6.891], [3.333, 3.44, 12.225], [9.554, 4.917, 10.665], [4.683, 7.5, 6.702], [5.706, 1.906, 6.095], [0.191, 9.733, 6.709], [2.17, 0.05, 5.35], [8.631, 1.666, 6.302], [6.921, 6.16, 10.803], [4.698, 8.031, 10.435], [9.533, 9.768, 7.852], [8.512, 2.498, 14.09], [4.379, 6.017, 6.089], [9.214, 3.803, 11.847], [1.183, 1.844, 6.928], [1.618, 10.452, 11.509], [8.571, 6.136, 10.971], [7.038, 1.702, 13.984], [5.341, 3.475, 5.83], [5.596, 10.235, 9.544], [6.141, 3.942, 12.4], [3.704, 10.429, 7.605], [3.813, 7.754, 8.058], [4.326, 9.966, 11.909], [0.536, 5.413, 10.989], [9.352, 4.511, 7.495], [2.787, 3.875, 6.192], [8.726, 3.992, 13.46], [4.206, 8.718, 5.711], [5.918, 3.127, 16.466], [10.335, 9.98, 9.312], [5.733, 4.708, 16.349], [5.948, 2.318, 15.023], [6.957, 9.496, 11.493], [7.197, 1.58, 5.552], [6.307, 6.931, 12.022], [3.596, 3.424, 9.231], [6.408, 4.561, 10.895], [8.646, 0.603, 7.545], [3.52, 4.022, 10.702], [1.56, 3.396, 7.139], [2.054, 3.38, 8.684], [3.379, 7.879, 9.555], [1.92, 3.742, 12.841], [1.419, 6.728, 11.29], [3.039, 0.292, 12.441], [2.392, 9.17, 9.512], [7.62, 7.162, 7.85], [9.89, 1.242, 5.309], [4.726, 0.668, 8.635], [5.489, 9.351, 10.947], [3.441, 1.82, 12.163], [8.622, 8.436, 7.847], [1.037, 9.444, 10.322], [6.922, 6.737, 9.256], [3.948, 1.84, 9.453], [4.628, 4.116, 12.958], [9.582, 4.357, 9.091], [0.354, 4.46, 6.86], [0.482, 8.072, 10.978], [4.675, 0.869, 5.375], [4.265, 4.461, 6.544], [7.331, 0.175, 14.177], [3.661, 10.243, 5.98], [2.523, 6.643, 10.096], [8.454, 5.859, 7.266], [1.996, 6.882, 12.754], [5.608, 1.663, 7.712], [6.491, 2.314, 12.485], [6.298, 7.531, 6.963], [4.817, 6.096, 21.463], [6.514, 2.547, 25.051], [7.634, 6.107, 21.371], [5.076, 2.546, 23.525], [5.833, 2.549, 19.332], [10.331, 6.041, 23.521], [6.188, 11.295, 23.238], [8.959, 6.04, 24.989], [3.662, 7.801, 23.046], [10.326, 2.546, 23.522], [7.234, 4.132, 19.777], [5.074, 9.547, 23.531], [3.66, 11.299, 23.043], [7.661, 11.294, 24.623], [8.92, 4.286, 23.038], [3.396, 7.812, 20.925], [7.664, 7.794, 24.623], [7.665, 4.291, 24.621], [9.937, 11.017, 19.284], [4.815, 11.153, 19.425], [3.703, 9.551, 25.003], [0.9, 6.016, 19.591], [6.324, 9.798, 17.692], [8.914, 7.796, 23.039], [3.383, 11.326, 20.894], [8.844, 11.205, 20.904], [1.262, 9.546, 25.05], [10.143, 6.093, 21.33], [2.411, 7.796, 24.628], [8.865, 4.379, 20.936], [6.197, 4.294, 23.23], [2.229, 4.537, 19.168], [9.654, 2.548, 21.359], [3.363, 4.255, 20.891], [0.948, 4.294, 23.23], [6.52, 6.042, 25.051], [0.922, 9.613, 19.561], [4.93, 2.59, 21.222], [1.846, 7.716, 15.599], [2.413, 4.294, 24.624], [4.852, 7.688, 19.393], [2.29, 9.531, 21.133], [0.94, 7.796, 23.237], [4.824, 9.468, 21.374], [0.938, 11.297, 23.237], [8.797, 7.771, 20.824], [2.409, 11.297, 24.627], [8.955, 9.546, 24.994], [0.748, 5.925, 17.412], [0.384, 7.862, 16.982], [3.704, 2.546, 24.999], [3.669, 4.292, 23.042], [6.18, 5.97, 20.043], [6.189, 7.797, 23.24], [1.268, 6.043, 25.05], [10.325, 9.546, 23.523], [5.08, 6.043, 23.526], [10.113, 9.46, 21.339], [9.92, 4.585, 19.285], [2.758, 10.366, 13.942], [8.911, 11.296, 23.036], [7.324, 1.294, 19.781], [2.353, 2.552, 21.027], [6.515, 9.545, 25.053], [2.245, 11.121, 19.173], [7.373, 7.446, 19.199], [1.262, 2.549, 25.052], [7.614, 9.44, 20.9], [6.034, 9.446, 19.664], [2.303, 6.07, 21.152], [3.708, 6.045, 24.995], [8.954, 2.541, 24.996], [9.606, 4.906, 14.396], [6.722, 7.821, 16.736], [0.745, 2.378, 10.95], [7.226, 4.644, 13.381], [0.982, 2.598, 18.379], [3.614, 10.642, 17.036], [4.039, 7.822, 13.837], [0.729, 9.223, 14.092], [4.773, 2.468, 17.439], [4.81, 4.514, 19.381], [10.099, 7.811, 19.174], [8.577, 10.948, 17.079], [8.595, 4.981, 17.13], [9.132, 7.98, 16.102], [7.305, 2.755, 17.274], [2.135, 7.768, 19.164], [1.494, 5.258, 14.757], [3.677, 5.871, 17.503], [7.88, 1.072, 10.602], [7.933, 8.214, 13.477], [0.842, 9.709, 17.441]]}, "run_times": ["melt and quench of 2 cells with the learned potential PET-MAD, 64 runs (165 atoms): 3,746 to 5,618 s each on 4 vCPUs (AMD EPYC).", "r²SCAN relaxation, 124 runs (165 atoms): 135 to 843 s each on 16 vCPUs (AMD EPYC, Intel Xeon).", "HSE06 single point, 4 runs (165 atoms): 507 to 550 s each on 16 vCPUs (AMD EPYC)."]}